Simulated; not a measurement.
{"formula": "Ti3Ta3Ir2", "space_group": "R32", "property": "electric field gradients and quadrupole couplings", "method": {"name": "r²SCAN", "program": "dft", "known_error": "These runs use's own PAW data, which differ from the ground state's."}, "notes": ["The gradients are for atoms at rest. Vzz is the tensor's principal value of largest size. A coupling is the size of eQVzz/h, for the isotope's tabulated quadrupole moment Q (Stone, IAEA, INDC(NDS)-0833, 2021).", "Spin–orbit coupling is left out, which can move the gradients at and beside Ta and Ir. In our tests it moved some heavy elements' by next to nothing, and Bi's in Bi₂Se₃ by over half."], "caution": "Some of these results are doubtful; see the notes after them.", "structure": {"cell": {"a": 7.146, "c": 8.788}, "sites": [["Ti", "9d", 0.2471, 0, 0], ["Ta", "9e", 0.7464, 0, 0.5], ["Ir", "6c", 0, 0, 0.2528]], "relaxed_in": "r²SCAN", "starting_structure": "a calculated one from the Open Quantum Materials Database"}, "values": {"sites": {"Ti": {"Vzz_1e21_V_per_m2": 2.42, "asymmetry": 0.07, "isotope": "49Ti", "quadrupole_coupling_size_MHz": 14.5, "highest_NQR_line_MHz": 3.1}, "Ta": {"Vzz_1e21_V_per_m2": 35.1, "asymmetry": 0.02, "isotope": "181Ta", "quadrupole_coupling_size_MHz": 2687, "highest_NQR_line_MHz": 576}, "Ir": {"Vzz_1e21_V_per_m2": -0.86, "asymmetry": 0.0, "Vzz_axis": "along c", "isotope": "191Ir", "quadrupole_coupling_size_MHz": 17.0, "highest_NQR_line_MHz": 8.48}}}, "ground_state": {"method": "r²SCAN", "program": "dft", "energy_above_hull_meV_per_atom": 0, "magnetic_order": "none"}, "notes_on_the_results": {"notes": ["By Löwdin's projections in the DFT code, Ir's d orbitals hold 7.86 electrons, and dxy + dx²−y² − (dxz + dyz)/2 − dz² is −0.01, with z along the axis of Vzz. These counts move charge from anions to cations, so they compare only between sites with like neighbours, and to about 0.03 electron. A positive imbalance makes Vzz more positive, but uneven p orbitals, which aren't counted, often outweigh it.", "The gradient at Ir is less sure than the known error says.", "At Ti and Ta, a coarser mesh of k-points may change the gradient by up to a quarter, or by 0.04 × 10²¹ V/m² where it is small."]}, "run_times": {"this_property": ["r²SCAN single point with electric field gradients (8 atoms, 3,456 k-points): 7.5 min on 4 vCPUs (Intel Xeon).", "r²SCAN single point with electric field gradients on a coarser k-mesh as a check (8 atoms, 1,458 k-points): 2.2 min on 4 vCPUs (Intel Xeon).", "r²SCAN single point (8 atoms, 686 k-points): 32 s on 4 vCPUs (AMD EPYC).", "Together these used 41 vCPU-minutes."]}}